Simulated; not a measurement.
{"material": "amorphous Si₃N₄", "defect": "Co in place of Si", "method": "These results are calculated by density functional theory, in the hybrid HSE06 unless a key names another functional. The film is modelled by 6 periodic cells, with no surface, which were chosen from 32 for a low energy, a wide gap and few dangling bonds. First learned NEP potentials quenched them from the melt at about 20 K/ps and a chosen density, with springs against gas molecules, and the learned PET-MAD-S 1.6 annealed those. r²SCAN then aged each by keeping whichever of over 100 local disturbances lowered it, and r²SCAN+rVV10 relaxed it to zero stress. Plain r²SCAN then relaxed its atoms once more. Each site is a random Si atom of a cell. The film only relaxes about the defect, and isn't melted or annealed with it, so an impurity that was there during growth may be bonded otherwise. Our plane-wave PAW DFT code relaxed each charge at fixed volume and spin, first in r²SCAN (500 eV) from distorted starts and from the neighbouring charges' structures, and then in HSE06 (450 eV) from the best of those, at Γ. Spin–orbit coupling and zero-point motion are left out. Charged cells have Kumagai and Oba's correction, and vertical levels that of Gake et al., both in our own code, with the film's dielectric constants from perturbation theory in r²SCAN, at Γ in one to three of its cells.", "known_error": "In our tests, mostly on vacancies, H and main-group guests in oxides and nitrides, a site's thermodynamic level in HSE06 moved by 0.05 eV in VASP at the same structures (root mean square), by 0.2 in a cell four times as large, and by 0.2 with 60% more starts, which moved a mean of six sites by 0.1. Most hardly moved, and a few by 1 eV or more. Those starts moved HSE06's vertical levels by 0.4 eV, and formation energies in both HSE06 and r²SCAN by 0.2, apart from two sites in Si₃N₄. Where we compared them, HSE06's gaps of such cells lay from about 1.5 eV under measured ones (SiO₂ and AlN) to about 1 over (Nb₂O₅), so whether a level near an edge is in a real film's gap isn't settled.", "check_against_measurements": "We found no measured level of an identified defect in an amorphous nitride. In HSE06, eleven vertical levels in amorphous oxides were 0.9 eV from measured absorption, photoemission and detrapping energies (root mean square), which misses our bar of 0.6, though an absorption also has the attraction that these leave out. The error in a change was 1.2 eV, against 2.1 for predicting none. HSE06's thermodynamic levels in two silicate glasses failed against redox potentials in melts: under 80% of pairs were in order, and changes were worse than predicting none. A melt compensates each charge and these cells don't, and the errors follow the defect's charge, by about 1 eV for each unit.", "definitions": "A level is the Fermi level at which two relaxed charges are equal in energy, whatever barrier lies between them. A vertical level keeps the atoms of its first charge, and has no attraction between electron and hole. Each method's edges are its own highest filled and lowest empty levels of the same cell with nothing added. They can be tail states, and they and the film's own traps can lie on the miscoordinated atoms that a fast quench leaves. U is the level at which a charge gains an electron less that at which it loses one. It is given only at sites where every carrier is on or beside the defect, and the spin on the Co changes in both steps with no bond between anions made or broken, so its mean needn't be the difference of the mean levels. A carrier counts as spread if under about half of it lies in a sphere of 15 atoms' volume. So small a cell can't hold a shallow, hydrogen-like state. A state with no unpaired electron is spin-restricted. Each method has its own state of each charge, which is the lowest that it found, except that one with a spread carrier has to be 0.7 eV lower to count, and one with a carrier trapped elsewhere 0.5 eV. Charges that weren't tried can be lower, as the film itself can trap further carriers. A bond is any contact within 0.45 Å of the covalent radii's sum that no third atom bridges at over 80°. Formation energies have the Fermi level at the method's own valence edge, and exchange atoms with fcc Co and Si. They leave out what the glass itself gained, where undoing the defect shows a gain. If the Co held all the change, its formal valence would be the charge plus 4. An atom's spin or share is that in its Voronoi cell.", "charges_tried": ["+1", "0", "−1", "−2", "−3"], "site": "6 of 6", "place_angstrom": [7.93, 8.29, 7.11], "bonds_of_the_Si_that_was_there_in_r2scan": "N at 1.69, N at 1.73, N at 1.73, N at 1.87 Å", "the_host_cells_atoms_by_number_of_bonds_in_r2scan": {"N": {"2": 1, "3": 60, "4": 3}, "Si": {"4": 46, "5": 2}}, "structure_before_relaxing_made_from_the_r2scan_host": {"lattice_angstrom": [[10.866, -0.088, 0.295], [-0.088, 10.494, 0.04], [0.295, 0.04, 10.724]], "positions_angstrom": {"N1": [0.56, 8.47, 8.02], "N2": [6.77, 1.31, 4.65], "N3": [5.46, 4.02, 6.15], "N4": [11.08, 0.32, 6.67], "N5": [6.6, 5.44, 7.87], "N6": [0.58, 2.93, 6.94], "N7": [1.44, 10.17, 0.39], "N8": [7.88, 6.0, 10.3], "N9": [8.5, 2.17, 2.71], "N10": [9.16, 0.1, 4.57], "N11": [7.4, 5.54, 5.11], "N12": [8.8, 4.0, 6.97], "N13": [10.14, 1.67, 0.5], "N14": [2.56, 9.46, 6.2], "N15": [0.53, 8.18, 5.36], "N16": [10.78, 8.97, 2.85], "N17": [2.85, 3.93, 5.92], "N18": [7.27, 5.29, 2.46], "N19": [3.77, 9.6, 8.88], "N20": [6.74, 8.08, 8.52], "N21": [9.9, 2.83, 4.82], "N22": [2.49, 5.02, 10.79], "N23": [3.82, 8.86, 0.98], "N24": [2.73, 0.16, 2.77], "N25": [8.17, 10.1, 2.03], "N26": [4.64, 6.51, 2.17], "N27": [5.17, 9.72, 3.69], "N28": [9.37, 2.07, 8.68], "N29": [5.74, 4.02, 1.01], "N30": [5.74, 1.39, 2.04], "N31": [5.2, 10.49, 7.02], "N32": [3.22, 2.82, 1.86], "N33": [2.08, 2.42, 10.16], "N34": [2.97, 1.57, 7.5], "N35": [4.16, 4.04, 8.75], "N36": [0.48, 3.46, 2.01], "N37": [10.99, 0.88, 2.86], "N38": [0.36, 0.39, 8.91], "N39": [8.87, 3.8, 0.54], "N40": [10.94, 6.4, 10.22], "N41": [3.0, 8.14, 3.52], "N42": [2.31, 6.0, 8.01], "N43": [2.71, 6.46, 5.18], "N44": [4.73, 4.79, 3.91], "N45": [5.19, 7.09, 4.96], "N46": [8.89, 6.88, 6.83], "N47": [2.33, 7.55, 10.11], "N48": [9.02, 7.32, 1.6], "N49": [9.65, 6.61, 4.09], "N50": [7.03, 9.1, 5.88], "N51": [7.68, 1.71, 10.8], "N52": [6.64, 2.66, 8.36], "N53": [9.05, 9.47, 7.54], "N54": [0.88, 6.53, 1.98], "N55": [0.31, 5.39, 5.89], "N56": [9.08, 8.6, 9.98], "N57": [6.46, 8.27, 0.68], "N58": [6.57, 10.36, 9.38], "N59": [4.82, 1.87, 10.21], "N60": [4.96, 6.52, 9.99], "N61": [7.26, 7.85, 3.43], "N62": [4.25, 1.96, 4.33], "N63": [1.7, 2.18, 4.42], "N64": [8.2, 1.24, 6.52], "Si65": [0.89, 9.34, 6.56], "Si66": [2.95, 9.13, 10.43], "Si67": [10.32, 6.74, 5.67], "Si68": [1.88, 3.47, 0.88], "Si69": [6.73, 0.32, 6.06], "Si70": [2.07, 5.41, 6.33], "Si71": [3.76, 9.37, 2.68], "Si72": [5.75, 5.49, 5.22], "Si73": [10.85, 1.45, 8.01], "Si74": [4.27, 3.53, 5.05], "Si75": [6.41, 1.53, 9.67], "Si76": [9.79, 2.87, 1.7], "Si77": [5.62, 3.99, 7.84], "Si78": [1.17, 6.35, 0.41], "Si79": [3.48, 2.45, 9.13], "Si80": [1.11, 10.22, 2.11], "Si81": [9.62, 10.22, 3.07], "Si82": [3.46, 5.54, 9.41], "Si83": [9.39, 6.96, 10.65], "Si84": [1.24, 7.14, 8.8], "Si85": [5.44, 9.52, 8.44], "Si86": [6.53, 6.42, 9.26], "Si87": [8.01, 6.3, 3.68], "Si88": [8.48, 1.75, 4.43], "Si89": [5.54, 5.07, 2.37], "Si90": [2.92, 1.78, 3.28], "Si91": [7.44, 4.7, 0.83], "Si92": [7.69, 8.43, 1.91], "Si93": [6.12, 8.46, 4.52], "Si94": [4.84, 7.47, 0.77], "Si95": [11.19, 2.34, 3.77], "Si96": [7.95, 5.44, 6.74], "Si97": [9.18, 2.37, 10.31], "Si98": [10.43, 7.3, 2.68], "Si99": [4.79, 2.54, 1.08], "Si100": [10.35, 3.78, 6.24], "Si101": [3.87, 6.66, 3.83], "Si102": [8.17, 2.56, 7.61], "Si103": [7.41, 8.99, 9.97], "Si104": [7.45, 1.14, 1.7], "Si105": [10.16, 9.35, 8.9], "Si106": [2.25, 8.09, 5.03], "Si107": [3.48, 10.44, 7.3], "Si108": [5.49, 0.96, 3.66], "Si109": [2.04, 2.47, 6.17], "Si110": [0.99, 1.05, 10.33], "Si111": [9.46, 0.06, 6.2], "Co112": [7.93, 8.29, 7.11]}}, "gap_in_hse06_ev": 3.91, "gap_in_r2scan_ev": 3.02, "levels": [{"charges": "+1/0", "above_valence_edge_in_hse06_ev": -0.17, "below_conduction_edge_in_hse06_ev": 4.08, "above_valence_edge_in_r2scan_ev": -0.23, "notes_on_hse06": ["Here it lies below the valence edge, so charge +1 is at best metastable.", "Here a carrier lies mainly on the film's atoms beyond the defect's first neighbours at charge +1 and 0, in a trap that the film has anyway or that the defect made."]}, {"charges": "0/−1", "above_valence_edge_in_hse06_ev": 0.53, "below_conduction_edge_in_hse06_ev": 3.38, "above_valence_edge_in_r2scan_ev": -0.03, "notes_on_hse06": ["Here a carrier lies mainly on the film's atoms beyond the defect's first neighbours at charge 0, in a trap that the film has anyway or that the defect made."]}, {"charges": "−1/−2", "above_valence_edge_in_hse06_ev": 1.46, "below_conduction_edge_in_hse06_ev": 2.45, "above_valence_edge_in_r2scan_ev": 1.28}, {"charges": "−2/−3", "above_valence_edge_in_hse06_ev": 3.88, "below_conduction_edge_in_hse06_ev": 0.03, "above_valence_edge_in_r2scan_ev": 3.0}], "vertical_levels": [{"from_charge": "−1", "to_charge": "−2", "above_valence_edge_in_hse06_ev": 2.11, "below_conduction_edge_in_hse06_ev": 1.81}, {"from_charge": "−2", "to_charge": "−1", "above_valence_edge_in_hse06_ev": 0.85, "below_conduction_edge_in_hse06_ev": 3.06}, {"from_charge": "−3", "to_charge": "−2", "above_valence_edge_in_hse06_ev": 1.87, "below_conduction_edge_in_hse06_ev": 2.04}], "u_by_charge_in_hse06_ev": {"−2": 2.42}, "states_in_hse06": [{"charge": "+1", "unpaired_electrons": 2, "carriers": "some trapped elsewhere in the film", "formation_energy_in_r2scan_ev": 4.64, "correction_included_in_hse06_ev": 0.26, "bonds_of_the_added_Co": "N at 1.75, N at 1.84, N at 1.89, N at 2.11 Å", "atoms_with_most_spin": [{"atom": "Co112", "spin": 1.95}, {"atom": "N54", "spin": -0.78, "from_the_added_atom_angstrom": 6.3, "bonds": "Si at 1.68, Si at 1.70 Å"}, {"atom": "N50", "spin": 0.63, "from_the_added_atom_angstrom": 1.9, "bonds": "Si at 1.74, Si at 1.76, Co at 1.89 Å"}], "other_minima": [{"uncorrected_energy_over_this_in_hse06_ev": 0.02, "unpaired_electrons": 4}, {"uncorrected_energy_over_this_in_hse06_ev": 1.5, "unpaired_electrons": 0, "carriers": "on or beside the defect"}], "unpaired_electrons_tried_in_either_method": [0, 2, 4], "starts": {"HSE06": 7, "r²SCAN": 18}, "largest_force_ev_per_angstrom": 0.022, "relaxed_positions_of_atoms_that_moved_over_0.15_angstrom": {"N11": [7.41, 5.67, 5.2], "N20": [6.56, 8.07, 8.63], "N46": [9.11, 6.75, 6.91], "N50": [6.97, 9.23, 5.8], "N53": [9.1, 9.37, 7.44], "Co112": [7.92, 8.15, 7.02]}}, {"charge": "0", "unpaired_electrons": 3, "carriers": "some trapped elsewhere in the film", "lowest_of_the_charges_tried_at_fermi_levels": "below 0.53 eV", "formation_energy_in_r2scan_ev": 4.4, "bonds_of_the_added_Co": "N at 1.84, N at 1.85, N at 1.89, N at 2.08 Å", "atoms_with_most_spin": [{"atom": "Co112", "spin": 2.91}, {"atom": "N54", "spin": -0.77, "from_the_added_atom_angstrom": 6.4, "bonds": "Si at 1.68, Si at 1.70 Å"}, {"atom": "N50", "spin": 0.34, "from_the_added_atom_angstrom": 1.8, "bonds": "Si at 1.71, Si at 1.71, Co at 1.85 Å"}, {"atom": "N53", "spin": 0.24, "from_the_added_atom_angstrom": 1.8, "bonds": "Si at 1.69, Si at 1.72, Co at 1.84 Å"}], "other_minima": [{"uncorrected_energy_over_this_in_hse06_ev": 0.0, "unpaired_electrons": 5}, {"uncorrected_energy_over_this_in_hse06_ev": 0.53, "unpaired_electrons": 3, "carriers": "on or beside the defect"}, {"uncorrected_energy_over_this_in_hse06_ev": 0.55, "unpaired_electrons": 1, "carriers": "on or beside the defect"}], "unpaired_electrons_tried_in_either_method": [1, 3, 5], "starts": {"HSE06": 4, "r²SCAN": 21}, "largest_force_ev_per_angstrom": 0.008, "relaxed_positions_of_atoms_that_moved_over_0.15_angstrom": {"N20": [6.56, 8.08, 8.65], "N46": [9.09, 6.76, 6.84]}}, {"charge": "−1", "unpaired_electrons": 4, "carriers": "on or beside the defect", "lowest_of_the_charges_tried_at_fermi_levels": "above 0.53 eV and below 1.46 eV", "formation_energy_in_r2scan_ev": 4.37, "correction_included_in_hse06_ev": 0.16, "bonds_of_the_added_Co": "N at 1.84, N at 1.85, N at 1.89, N at 2.08 Å", "atoms_with_most_spin": [{"atom": "Co112", "spin": 2.9}, {"atom": "N50", "spin": 0.34, "from_the_added_atom_angstrom": 1.8, "bonds": "Si at 1.71, Si at 1.71, Co at 1.85 Å"}, {"atom": "N53", "spin": 0.24, "from_the_added_atom_angstrom": 1.8, "bonds": "Si at 1.69, Si at 1.72, Co at 1.84 Å"}, {"atom": "N46", "spin": 0.19, "from_the_added_atom_angstrom": 1.9, "bonds": "Si at 1.69, Si at 1.74, Co at 1.89 Å"}], "other_minima": [{"uncorrected_energy_over_this_in_hse06_ev": 0.36, "unpaired_electrons": 2}], "unpaired_electrons_tried_in_either_method": [0, 2, 4], "starts": {"HSE06": 2, "r²SCAN": 16}, "largest_force_ev_per_angstrom": 0.03, "relaxed_positions_of_atoms_that_moved_over_0.15_angstrom": {"N20": [6.56, 8.09, 8.65], "N46": [9.09, 6.76, 6.85]}}, {"charge": "−2", "unpaired_electrons": 3, "carriers": "on or beside the defect", "lowest_of_the_charges_tried_at_fermi_levels": "above 1.46 eV and below 3.88 eV", "formation_energy_in_r2scan_ev": 5.65, "correction_included_in_hse06_ev": 0.73, "bonds_of_the_added_Co": "N at 1.91, N at 1.93, N at 1.94, N at 2.09 Å", "atoms_with_most_spin": [{"atom": "Co112", "spin": 2.6}], "unpaired_electrons_tried_in_either_method": [1, 3], "starts": {"HSE06": 1, "r²SCAN": 15}, "largest_force_ev_per_angstrom": 0.033, "relaxed_positions_of_atoms_that_moved_over_0.15_angstrom": {"N20": [6.52, 8.09, 8.69], "N46": [9.13, 6.72, 6.88], "N50": [6.94, 9.23, 5.76]}}, {"charge": "−3", "unpaired_electrons": 2, "carriers": "on or beside the defect", "lowest_of_the_charges_tried_at_fermi_levels": "above 3.88 eV", "formation_energy_in_r2scan_ev": 8.66, "correction_included_in_hse06_ev": 1.68, "bonds_of_the_added_Co": "N at 1.90, N at 1.95, N at 2.03, N at 2.30 Å", "atoms_with_most_spin": [{"atom": "Co112", "spin": 2.06}, {"atom": "Si111", "spin": -0.14, "from_the_added_atom_angstrom": 2.2, "bonds": "N at 1.75, N at 1.77, N at 1.81, N at 1.89, N at 2.27 Å"}], "other_minima": [{"uncorrected_energy_over_this_in_hse06_ev": 0.1, "unpaired_electrons": 2}, {"uncorrected_energy_over_this_in_hse06_ev": 0.14, "unpaired_electrons": 4, "carriers": "some trapped elsewhere in the film"}], "unpaired_electrons_tried_in_either_method": [0, 2, 4], "starts": {"HSE06": 3, "r²SCAN": 18}, "largest_force_ev_per_angstrom": 0.032, "relaxed_positions_of_atoms_that_moved_over_0.15_angstrom": {"N2": [6.71, 1.45, 4.65], "N4": [10.76, 0.06, 6.69], "N6": [0.54, 2.76, 6.88], "N20": [6.54, 8.12, 8.57], "N46": [9.21, 6.69, 6.89], "N50": [6.97, 9.34, 5.76], "N53": [8.75, 9.72, 8.13], "N55": [0.42, 5.23, 5.79], "N56": [9.17, 8.54, 10.14], "Si69": [6.59, 0.41, 6.05], "Si73": [10.73, 1.29, 7.93], "Si103": [7.64, 9.13, 9.52], "Si111": [9.08, -0.3, 6.28], "Co112": [8.12, 8.24, 6.9]}}]}